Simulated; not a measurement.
{"formula": "CH4AgClN2S", "space_group": "Pbca", "property": "Bader charges", "method": {"name": "r²SCAN+rVV10, with Bader's analysis of the density", "program": "our DFT code", "known_error": "In our tests on over 100 crystals, our DFT code's and VASP's mean charges of an element differed by 0.01 e in the median, and by about 0.3 e at most, in perchlorates, where our DFT code's match a calculation with all the electrons."}, "notes": ["A Bader charge is not an oxidation state: in a salt it's usually smaller, and in an alloy it also counts how the atoms share the space.", "Our own script averages the atoms' charges, and gives any maximum of the density on a bond between two like atoms of a non-metal or metalloid to those atoms.", "The remaining notes are on the crystal's structure and ground state.", "r²SCAN+rVV10 puts Cu's and Ag's filled d levels too high, so such a compound's gap is typically 0.6 to 1.1 eV too narrow, and can close."], "values": {"mean_charges_e": {"Ag": 0.48, "C": 1.1, "N": -1.3, "H": 0.48, "S": -0.18, "Cl": -0.72}, "mean_basin_volumes_Å3": {"Ag": 21.0, "C": 6.3, "N": 15.3, "H": 2.9, "S": 23.4, "Cl": 28.7}}, "structure": {"cell": {"a": 6.839, "b": 16.751, "c": 8.497}, "sites": [["Ag", "8c", 0.157, 0.2092, 0.1728], ["C", "8c", 0.1635, 0.6162, 0.8341], ["N", "8c", 0.1521, 0.5983, 0.6821], ["N", "8c", 0.15, 0.5582, 0.9386], ["H", "8c", 0.1027, 0.5432, 0.6495], ["H", "8c", 0.1494, 0.5007, 0.9011], ["H", "8c", 0.1471, 0.642, 0.6007], ["H", "8c", 0.1571, 0.57, 0.0558], ["S", "8c", 0.1941, 0.7141, 0.8953], ["Cl", "8c", 0.0514, 0.581, 0.3124]], "relaxed_in": "r²SCAN+rVV10", "starting_structure": "a measured one from the Crystallography Open Database"}, "ground_state": {"method": "r²SCAN+rVV10", "program": "our DFT code", "energy_above_hull_meV_per_atom": 77, "magnetic_order": "none"}, "run_times": {"this_property": ["Our DFT code, r²SCAN+rVV10 single point with Bader charges (80 atoms, 48 k-points): 68 s on 16 vCPUs (Intel Xeon)."]}}